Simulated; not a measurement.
{"series": "Core levels after adsorption of the methylaluminium chlorides on AlN(10-10), with one NH₂ on each top Al and one H on each top N", "what_changes": "the number of Cl", "about": "These values are gathered from the members' own records, and the series may have further members that aren't given here. A pair of members is compared in the methods that have both. The methods disagree on it if two put it in opposite orders, each by more than any stated margin, and it's otherwise too close to tell if one is within that margin. Signs are counted likewise. A percentage is null where the mean size is within the margin. Agreement between methods doesn't show that they're right.", "quantities": [{"quantity": "Al 2p3/2 binding energy from the clean face's vacuum level, in eV", "methods_and_checks": ["Plane-wave PAW DFT in VASP 6.6.1, as the difference of total energies with and without a core hole, corrected on a surface for the hole's periodic images. Each functional takes the same structure, which r²SCAN+rVV10 in our DFT code relaxed, mostly from a learned potential's proposal. Each element's binding energies are tied to one measured line, so the functionals' agreement on their size shows little, and it's their changes between members that test them. The runs have a frozen core, and on our test molecules r²SCAN's 2p shifts of Al, Si, P and S were on average 6 to 7% larger than all-electron PySCF's, by up to 0.6 eV, and some metals' were off by as large a share or more. A small shift whose initial- and final-state parts nearly cancel can be off by a larger one. A member with unlike atoms of an element gives the sort that its note names. Unless the quantity names an element, that atom can be of another element from one member to the next, as the one that binds comes first. Outside metals each face has its own zero, its vacuum level, so a change of binding energy between faces includes that of their potentials, and spectra wouldn't show it as it stands. Members can differ in their site and coverage, and their own records have the known errors."], "members": [{"member": "AlMe3", "note": "2p3/2 of Al in AlMe3, bonded to 3 C, and to N of the surface; its sort is unchecked against measurements", "r²SCAN": 76.25, "HSE06": 76.17, "PBEsol": 76.15}, {"member": "AlMe2Cl", "note": "2p3/2 of Al in AlMe2Cl, bonded to 2 C and Cl, and to N of the surface; its sort is unchecked against measurements", "r²SCAN": 77.35, "HSE06": 77.29, "PBEsol": 77.19}, {"member": "AlCl3", "note": "2p3/2 of Al in AlCl3, bonded to 3 Cl, and to 2 N of the surface; its sort is unchecked against measurements", "r²SCAN": 78.44, "HSE06": 78.38, "PBEsol": 78.17}], "agreement": {"margin": 0.1, "all methods": {"on_each_member's_sign": {"agree": 3, "disagree": 0}, "on_each_pair's_order": {"agree": 3, "disagree": 0}}, "HSE06 against r²SCAN": {"on_each_member's_sign": {"agree": 3, "disagree": 0}, "on_each_pair's_order": {"agree": 3, "disagree": 0}, "mean_difference": -0.0667, "mean_absolute_difference_as_percent_of_the_mean_size": 0.1, "mean_absolute_difference_in_changes_between_members_as_percent_of_their_mean_size": 0.9}, "PBEsol against r²SCAN": {"on_each_member's_sign": {"agree": 3, "disagree": 0}, "on_each_pair's_order": {"agree": 3, "disagree": 0}, "mean_difference": -0.177, "mean_absolute_difference_as_percent_of_the_mean_size": 0.2, "mean_absolute_difference_in_changes_between_members_as_percent_of_their_mean_size": 7.8}}}, {"quantity": "shift of the named atom's line from the free molecule's, in eV", "methods_and_checks": ["Plane-wave PAW DFT in VASP 6.6.1, as the difference of total energies with and without a core hole, corrected on a surface for the hole's periodic images. Each functional takes the same structure, which r²SCAN+rVV10 in our DFT code relaxed, mostly from a learned potential's proposal. Each element's binding energies are tied to one measured line, so the functionals' agreement on their size shows little, and it's their changes between members that test them. The runs have a frozen core, and on our test molecules r²SCAN's 2p shifts of Al, Si, P and S were on average 6 to 7% larger than all-electron PySCF's, by up to 0.6 eV, and some metals' were off by as large a share or more. A small shift whose initial- and final-state parts nearly cancel can be off by a larger one. A member with unlike atoms of an element gives the sort that its note names. Unless the quantity names an element, that atom can be of another element from one member to the next, as the one that binds comes first. Outside metals each face has its own zero, its vacuum level, so a change of binding energy between faces includes that of their potentials, and spectra wouldn't show it as it stands. Members can differ in their site and coverage, and their own records have the known errors."], "members": [{"member": "AlMe3", "note": "2p3/2 of Al in AlMe3, bonded to 3 C, and to N of the surface; counted from free AlMe3's Al bonded to 3 C; its sort is unchecked against measurements", "r²SCAN": -3.09, "HSE06": -3.13, "PBEsol": -3.16}, {"member": "AlMe2Cl", "note": "2p3/2 of Al in AlMe2Cl, bonded to 2 C and Cl, and to N of the surface; counted from free AlMe2Cl's Al bonded to 2 C and Cl; its sort is unchecked against measurements", "r²SCAN": -3.1, "HSE06": -3.14, "PBEsol": -3.17}, {"member": "AlCl3", "note": "2p3/2 of Al in AlCl3, bonded to 3 Cl, and to 2 N of the surface; counted from free AlCl3's Al bonded to 3 Cl; its sort is unchecked against measurements", "r²SCAN": -4.2, "HSE06": -4.26, "PBEsol": -4.24}], "agreement": {"margin": 0.1, "all methods": {"on_each_member's_sign": {"agree": 3, "disagree": 0}, "on_each_pair's_order": {"agree": 2, "disagree": 0, "too_close_to_tell": 1}}, "HSE06 against r²SCAN": {"on_each_member's_sign": {"agree": 3, "disagree": 0}, "on_each_pair's_order": {"agree": 2, "disagree": 0, "too_close_to_tell": 1}, "mean_difference": -0.0467, "mean_absolute_difference_as_percent_of_the_mean_size": 1.3, "mean_absolute_difference_in_changes_between_members_as_percent_of_their_mean_size": 1.8}, "PBEsol against r²SCAN": {"on_each_member's_sign": {"agree": 3, "disagree": 0}, "on_each_pair's_order": {"agree": 2, "disagree": 0, "too_close_to_tell": 1}, "mean_difference": -0.06, "mean_absolute_difference_as_percent_of_the_mean_size": 1.7, "mean_absolute_difference_in_changes_between_members_as_percent_of_their_mean_size": 2.7}}}, {"quantity": "C 1s binding energy from the clean face's vacuum level, in eV", "methods_and_checks": ["Plane-wave PAW DFT in VASP 6.6.1, as the difference of total energies with and without a core hole, corrected on a surface for the hole's periodic images. Each functional takes the same structure, which r²SCAN+rVV10 in our DFT code relaxed, mostly from a learned potential's proposal. Each element's binding energies are tied to one measured line, so the functionals' agreement on their size shows little, and it's their changes between members that test them. The runs have a frozen core, and on our test molecules r²SCAN's 2p shifts of Al, Si, P and S were on average 6 to 7% larger than all-electron PySCF's, by up to 0.6 eV, and some metals' were off by as large a share or more. A small shift whose initial- and final-state parts nearly cancel can be off by a larger one. A member with unlike atoms of an element gives the sort that its note names. Unless the quantity names an element, that atom can be of another element from one member to the next, as the one that binds comes first. Outside metals each face has its own zero, its vacuum level, so a change of binding energy between faces includes that of their potentials, and spectra wouldn't show it as it stands. Members can differ in their site and coverage, and their own records have the known errors."], "members": [{"member": "AlMe3", "note": "1s of C in AlMe3, bonded to 3 H and Al; the mean of 1 at 287.04 and 2 at 287.21 in r²SCAN; its sort is unchecked against measurements", "r²SCAN": 287.15, "HSE06": 287.17, "PBEsol": 287.21}, {"member": "AlMe2Cl", "note": "1s of C in AlMe2Cl, bonded to 3 H and Al; the mean of 1 at 287.41 and 1 at 287.60 in r²SCAN; its sort is unchecked against measurements", "r²SCAN": 287.5, "HSE06": 287.53, "PBEsol": 287.55}], "agreement": {"margin": 0.1, "all methods": {"on_each_member's_sign": {"agree": 2, "disagree": 0}, "on_each_pair's_order": {"agree": 1, "disagree": 0}}, "HSE06 against r²SCAN": {"on_each_member's_sign": {"agree": 2, "disagree": 0}, "on_each_pair's_order": {"agree": 1, "disagree": 0}, "mean_difference": 0.025, "mean_absolute_difference_as_percent_of_the_mean_size": 0.0, "mean_absolute_difference_in_changes_between_members_as_percent_of_their_mean_size": 2.9}, "PBEsol against r²SCAN": {"on_each_member's_sign": {"agree": 2, "disagree": 0}, "on_each_pair's_order": {"agree": 1, "disagree": 0}, "mean_difference": 0.055, "mean_absolute_difference_as_percent_of_the_mean_size": 0.0, "mean_absolute_difference_in_changes_between_members_as_percent_of_their_mean_size": 2.9}}}, {"quantity": "shift from the substrate's own line, of a surface atom that the species has changed, in eV", "methods_and_checks": ["Plane-wave PAW DFT in VASP 6.6.1, as the difference of total energies with and without a core hole, corrected on a surface for the hole's periodic images. Each functional takes the same structure, which r²SCAN+rVV10 in our DFT code relaxed, mostly from a learned potential's proposal. Each element's binding energies are tied to one measured line, so the functionals' agreement on their size shows little, and it's their changes between members that test them. The runs have a frozen core, and on our test molecules r²SCAN's 2p shifts of Al, Si, P and S were on average 6 to 7% larger than all-electron PySCF's, by up to 0.6 eV, and some metals' were off by as large a share or more. A small shift whose initial- and final-state parts nearly cancel can be off by a larger one. A member with unlike atoms of an element gives the sort that its note names. Unless the quantity names an element, that atom can be of another element from one member to the next, as the one that binds comes first. Outside metals each face has its own zero, its vacuum level, so a change of binding energy between faces includes that of their potentials, and spectra wouldn't show it as it stands. Members can differ in their site and coverage, and their own records have the known errors."], "members": [{"member": "AlMe3", "note": "1s of surface N bonded to 2 H and Al, and to Al of the species; its sort is unchecked against measurements", "r²SCAN": 1.92, "HSE06": 1.87, "PBEsol": 1.76}, {"member": "AlMe2Cl", "note": "1s of surface N bonded to 2 H and Al, and to Al of the species; its sort is unchecked against measurements", "r²SCAN": 1.8, "HSE06": 1.78, "PBEsol": 1.65}, {"member": "AlCl3", "note": "1s of surface N bonded to 2 H and Al, and to Al of the species; its sort is unchecked against measurements", "r²SCAN": 2.37, "HSE06": 2.33, "PBEsol": 2.21}], "agreement": {"margin": 0.1, "all methods": {"on_each_member's_sign": {"agree": 3, "disagree": 0}, "on_each_pair's_order": {"agree": 2, "disagree": 0, "too_close_to_tell": 1}}, "HSE06 against r²SCAN": {"on_each_member's_sign": {"agree": 3, "disagree": 0}, "on_each_pair's_order": {"agree": 2, "disagree": 0, "too_close_to_tell": 1}, "mean_difference": -0.0367, "mean_absolute_difference_as_percent_of_the_mean_size": 1.8, "mean_absolute_difference_in_changes_between_members_as_percent_of_their_mean_size": 5.3}, "PBEsol against r²SCAN": {"on_each_member's_sign": {"agree": 3, "disagree": 0}, "on_each_pair's_order": {"agree": 3, "disagree": 0}, "mean_difference": -0.157, "mean_absolute_difference_as_percent_of_the_mean_size": 7.7, "mean_absolute_difference_in_changes_between_members_as_percent_of_their_mean_size": 1.8}}}, {"quantity": "Cl 2p3/2 binding energy from the clean face's vacuum level, in eV", "methods_and_checks": ["Plane-wave PAW DFT in VASP 6.6.1, as the difference of total energies with and without a core hole, corrected on a surface for the hole's periodic images. Each functional takes the same structure, which r²SCAN+rVV10 in our DFT code relaxed, mostly from a learned potential's proposal. Each element's binding energies are tied to one measured line, so the functionals' agreement on their size shows little, and it's their changes between members that test them. The runs have a frozen core, and on our test molecules r²SCAN's 2p shifts of Al, Si, P and S were on average 6 to 7% larger than all-electron PySCF's, by up to 0.6 eV, and some metals' were off by as large a share or more. A small shift whose initial- and final-state parts nearly cancel can be off by a larger one. A member with unlike atoms of an element gives the sort that its note names. Unless the quantity names an element, that atom can be of another element from one member to the next, as the one that binds comes first. Outside metals each face has its own zero, its vacuum level, so a change of binding energy between faces includes that of their potentials, and spectra wouldn't show it as it stands. Members can differ in their site and coverage, and their own records have the known errors."], "members": [{"member": "AlMe2Cl", "note": "2p3/2 of Cl in AlMe2Cl, bonded to Al; its sort is unchecked against measurements", "r²SCAN": 202.98, "HSE06": 202.93, "PBEsol": 202.97}, {"member": "AlCl3", "note": "2p3/2 of Cl in AlCl3, bonded to Al; the mean of 1 at 202.19 and 2 at 202.16 in r²SCAN; its sort is unchecked against measurements", "r²SCAN": 202.17, "HSE06": 202.13, "PBEsol": 202.22}], "agreement": {"margin": 0.1, "all methods": {"on_each_member's_sign": {"agree": 2, "disagree": 0}, "on_each_pair's_order": {"agree": 1, "disagree": 0}}, "HSE06 against r²SCAN": {"on_each_member's_sign": {"agree": 2, "disagree": 0}, "on_each_pair's_order": {"agree": 1, "disagree": 0}, "mean_difference": -0.045, "mean_absolute_difference_as_percent_of_the_mean_size": 0.0, "mean_absolute_difference_in_changes_between_members_as_percent_of_their_mean_size": 1.2}, "PBEsol against r²SCAN": {"on_each_member's_sign": {"agree": 2, "disagree": 0}, "on_each_pair's_order": {"agree": 1, "disagree": 0}, "mean_difference": 0.02, "mean_absolute_difference_as_percent_of_the_mean_size": 0.0, "mean_absolute_difference_in_changes_between_members_as_percent_of_their_mean_size": 7.4}}}]}